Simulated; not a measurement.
{"material": "amorphous ZnSnO₃", "defect": "Ti in place of Sn", "method": "These results are calculated by density functional theory, in the hybrid HSE06 unless a key names another functional. The film is modelled by 6 periodic cells, with no surface, which were chosen from 8 for a low energy and a wide gap. First the learned potential PET-MAD-S 1.6 quenched them from the melt at about 60 K/ps, with springs to keep hot anions from pairing. r²SCAN then aged each by keeping whichever of over 100 local disturbances lowered it, and r²SCAN+rVV10 relaxed it to zero stress. Plain r²SCAN then relaxed its atoms once more. Each site is a random Sn atom of a cell. The film only relaxes about the defect, and isn't melted or annealed with it, so an impurity that was there during growth may be bonded otherwise. Our plane-wave PAW DFT code relaxed each charge at fixed volume and spin, first in r²SCAN (500 eV) from distorted starts and from the neighbouring charges' structures, and then in HSE06 (450 eV) from the best of those, at the k-point (¼, ¼, ¼), with Γ too for the band edges. Spin–orbit coupling and zero-point motion are left out. Charged cells have Kumagai and Oba's correction, and vertical levels that of Gake et al., both in our own code, with the film's dielectric constants from perturbation theory in r²SCAN, at Γ in one to three of its cells.", "known_error": "In our tests, mostly on vacancies, H and main-group guests in oxides and nitrides, a site's thermodynamic level in HSE06 moved by 0.05 eV in VASP at the same structures (root mean square), by 0.2 in a cell four times as large, and by 0.2 with 60% more starts, which moved a mean of six sites by 0.1. Most hardly moved, and a few by 1 eV or more. Those starts moved HSE06's vertical levels by 0.4 eV, and formation energies in both HSE06 and r²SCAN by 0.2, apart from two sites in Si₃N₄. Where we compared them, HSE06's gaps of such cells lay from about 1.5 eV under measured ones (SiO₂ and AlN) to about 1 over (Nb₂O₅), so whether a level near an edge is in a real film's gap isn't settled.", "check_against_measurements": "In HSE06, eleven vertical levels in amorphous oxides were 0.9 eV from measured absorption, photoemission and detrapping energies (root mean square), which misses our bar of 0.6, though an absorption also has the attraction that these leave out. The error in a change was 1.2 eV, against 2.1 for predicting none. HSE06's thermodynamic levels in two silicate glasses failed against redox potentials in melts: under 80% of pairs were in order, and changes were worse than predicting none. A melt compensates each charge and these cells don't, and the errors follow the defect's charge, by about 1 eV for each unit.", "definitions": "A level is the Fermi level at which two relaxed charges are equal in energy, whatever barrier lies between them. A vertical level keeps the atoms of its first charge, and has no attraction between electron and hole. Each method's edges are its own highest filled and lowest empty levels of the same cell with nothing added. They can be tail states, and they and the film's own traps can lie on the miscoordinated atoms that a fast quench leaves. U is the level at which a charge gains an electron less that at which it loses one. It is given only at sites where every carrier is on or beside the defect, and the spin on the Ti changes in both steps with no bond between anions made or broken, so its mean needn't be the difference of the mean levels. A carrier counts as spread if under about half of it lies in a sphere of 15 atoms' volume. So small a cell can't hold a shallow, hydrogen-like state. A state with no unpaired electron is spin-restricted. Each method has its own state of each charge, which is the lowest that it found, except that one with a spread carrier has to be 0.7 eV lower to count, and one with a carrier trapped elsewhere 0.5 eV. Charges that weren't tried can be lower, as the film itself can trap further carriers. A bond is any contact within 0.45 Å of the covalent radii's sum that no third atom bridges at over 80°. Formation energies have the Fermi level at the method's own valence edge, and exchange atoms with ω-Ti and grey Sn. They leave out what the glass itself gained, where undoing the defect shows a gain. If the Ti held all the change, its formal valence would be the charge plus 4. An atom's spin or share is that in its Voronoi cell.", "charges_tried": ["+1", "0", "−1", "−2"], "site": "3 of 6", "place_angstrom": [6.56, 6.97, 9.16], "bonds_of_the_Sn_that_was_there_in_r2scan": "O at 2.00, O at 2.04, O at 2.07, O at 2.10, O at 2.15, O at 2.19 Å", "the_host_cells_atoms_by_number_of_bonds_in_r2scan": {"O": {"2": 1, "3": 41, "4": 21}, "Sn": {"5": 8, "6": 13}, "Zn": {"3": 1, "4": 14, "5": 4, "6": 2}}, "structure_before_relaxing_made_from_the_r2scan_host": {"lattice_angstrom": [[10.747, 0.144, -0.182], [0.147, 10.526, 0.049], [-0.184, 0.046, 11.18]], "positions_angstrom": {"O1": [6.82, 2.32, 3.03], "O2": [4.35, 3.52, 1.99], "O3": [1.56, 0.94, 6.04], "O4": [7.08, 4.97, 2.16], "O5": [7.14, 5.18, 10.19], "O6": [6.42, 7.55, 11.11], "O7": [0.71, 6.9, 3.34], "O8": [3.23, 8.12, 7.2], "O9": [0.74, 7.63, 8.94], "O10": [10.51, 2.65, 7.23], "O11": [6.97, 9.9, 4.93], "O12": [10.38, 9.88, 4.13], "O13": [8.14, 3.71, 7.45], "O14": [9.22, 7.09, 1.08], "O15": [3.57, 2.72, 4.44], "O16": [8.65, 7.45, 4.79], "O17": [3.98, 8.42, 2.37], "O18": [5.56, 3.56, 8.51], "O19": [9.0, 10.28, 1.5], "O20": [3.34, 8.8, 10.35], "O21": [5.9, 2.5, 5.88], "O22": [1.92, 6.29, 5.55], "O23": [2.6, 9.15, 4.46], "O24": [1.3, 2.21, 9.91], "O25": [6.49, 4.95, 4.73], "O26": [5.84, 9.94, 0.78], "O27": [9.66, 2.1, 3.39], "O28": [3.05, 2.8, 7.58], "O29": [10.32, 4.84, 9.75], "O30": [8.89, 2.28, 9.84], "O31": [3.14, 5.52, 3.11], "O32": [10.57, 8.87, 6.55], "O33": [1.15, 9.35, 1.92], "O34": [1.94, 5.27, 8.32], "O35": [4.54, 6.24, 0.67], "O36": [6.33, 1.92, 11.17], "O37": [4.6, 0.31, 3.54], "O38": [4.3, 4.94, 6.59], "O39": [1.01, 3.81, 4.9], "O40": [1.94, 10.29, 8.63], "O41": [1.55, 3.63, 1.38], "O42": [9.92, 10.72, 8.69], "O43": [3.38, 4.0, 10.57], "O44": [7.91, 9.71, 10.26], "O45": [10.13, 5.88, 6.5], "O46": [10.47, 9.08, 10.67], "O47": [4.6, 10.59, 6.8], "O48": [6.67, 6.29, 7.18], "O49": [10.79, 1.36, 0.62], "O50": [6.79, 7.93, 2.67], "O51": [8.1, 8.82, 7.16], "O52": [8.65, 0.95, 5.89], "O53": [4.24, 0.82, 9.42], "O54": [1.63, 6.42, 0.53], "O55": [9.17, 5.02, 3.72], "O56": [5.76, 8.98, 8.79], "O57": [9.34, 3.94, 0.85], "O58": [4.66, 6.38, 8.94], "O59": [1.47, 1.1, 3.34], "O60": [4.83, 7.46, 4.8], "O61": [6.83, 0.99, 8.24], "O62": [3.39, 1.13, 1.27], "O63": [8.62, 7.1, 9.06], "Sn64": [8.69, 1.75, 7.75], "Sn65": [4.8, 8.21, 0.55], "Sn66": [8.45, 3.46, 2.54], "Sn67": [10.47, 0.45, 2.45], "Sn68": [0.3, 7.62, 1.49], "Sn69": [7.52, 6.29, 3.62], "Sn70": [10.86, 5.73, 4.62], "Sn71": [1.47, 1.63, 7.98], "Sn72": [6.08, 0.25, 10.08], "Sn73": [10.66, 3.22, 10.93], "Sn74": [2.84, 7.24, 4.0], "Sn75": [9.73, 8.71, 8.5], "Sn76": [3.09, 5.03, 1.15], "Sn77": [2.69, 2.49, 2.64], "Sn78": [3.8, 9.54, 8.42], "Sn79": [9.28, 0.36, 10.7], "Sn80": [8.96, 9.43, 5.39], "Sn81": [5.5, 9.03, 3.79], "Sn82": [6.33, 4.29, 6.68], "Sn83": [3.76, 4.58, 8.67], "Zn84": [6.49, 9.94, 7.06], "Zn85": [1.63, 7.0, 7.34], "Zn86": [8.45, 6.78, 6.69], "Zn87": [1.22, 9.57, 5.7], "Zn88": [3.29, 12.52, 10.73], "Zn89": [3.48, 0.83, 5.2], "Zn90": [1.49, 9.11, 10.17], "Zn91": [2.88, 10.1, 2.59], "Zn92": [0.2, 2.08, 5.11], "Zn93": [7.9, 8.67, 1.0], "Zn94": [4.91, 1.86, 7.58], "Zn95": [9.08, 5.74, -0.34], "Zn96": [4.62, 6.89, 6.7], "Zn97": [2.78, 4.05, 5.71], "Zn98": [1.08, 5.97, 9.87], "Zn99": [5.31, 3.67, 3.74], "Zn100": [6.99, 3.27, 9.94], "Zn101": [7.03, 1.41, 4.76], "Zn102": [5.46, 1.4, 1.66], "Zn103": [10.04, 4.49, 7.8], "Zn104": [6.26, 5.5, 0.57], "Ti105": [6.56, 6.97, 9.16]}}, "gap_in_hse06_ev": 2.51, "gap_in_r2scan_ev": 1.28, "levels": [{"charges": "+1/0", "above_valence_edge_in_hse06_ev": 0.34, "below_conduction_edge_in_hse06_ev": 2.17, "above_valence_edge_in_r2scan_ev": -0.44, "notes_on_hse06": ["Here the spin changes on the atoms beside the Ti, and hardly on the Ti itself."]}, {"charges": "0/−1", "above_valence_edge_in_hse06_ev": 3.64, "below_conduction_edge_in_hse06_ev": -1.13, "notes_on_hse06": ["Here it lies above the conduction edge, so charge −1 is at best metastable."]}, {"charges": "−1/−2", "above_valence_edge_in_hse06_ev": null, "below_conduction_edge_in_hse06_ev": null, "notes_on_hse06": ["Here there is no value, as a carrier is spread over the cell at charge −2."]}], "vertical_levels": [{"from_charge": "+1", "to_charge": "0", "above_valence_edge_in_hse06_ev": 2.04, "below_conduction_edge_in_hse06_ev": 0.47}, {"from_charge": "−1", "to_charge": "0", "above_valence_edge_in_hse06_ev": 2.63, "below_conduction_edge_in_hse06_ev": -0.12, "notes_on_hse06": ["Here it lies within the conduction band."]}], "states_in_hse06": [{"charge": "+1", "unpaired_electrons": 1, "carriers": "on or beside the defect", "lowest_of_the_charges_tried_at_fermi_levels": "below 0.34 eV", "formation_energy_in_r2scan_ev": -4.01, "correction_included_in_hse06_ev": 0.05, "bonds_of_the_added_Ti": "O at 1.85, O at 1.86, O at 2.06, O at 2.06, O at 2.07, O at 2.10 Å", "atoms_with_most_spin": [{"atom": "O58", "spin": 0.86, "from_the_added_atom_angstrom": 2.1, "bonds": "Ti at 2.07, Sn at 2.16 Å"}], "other_minima": [{"uncorrected_energy_over_this_in_hse06_ev": 0.18, "unpaired_electrons": 1, "carriers": "some trapped elsewhere in the film"}, {"uncorrected_energy_over_this_in_hse06_ev": 0.35, "unpaired_electrons": 1}], "unpaired_electrons_tried_in_either_method": [1], "starts": {"HSE06": 4, "r²SCAN": 14}, "largest_force_ev_per_angstrom": 0.03, "relaxed_positions_of_atoms_that_moved_over_0.15_angstrom": {"O8": [3.41, 7.99, 7.34], "O35": [4.5, 6.24, 0.51], "O48": [6.57, 6.29, 7.37], "O58": [4.81, 6.25, 9.18], "Zn96": [4.76, 6.9, 6.57], "Ti105": [6.72, 7.05, 9.28]}}, {"charge": "0", "unpaired_electrons": 0, "lowest_of_the_charges_tried_at_fermi_levels": "above 0.34 eV", "formation_energy_in_r2scan_ev": -4.45, "bonds_of_the_added_Ti": "O at 1.74, O at 1.92, O at 2.05, O at 2.07, O at 2.12, O at 2.17 Å", "unpaired_electrons_tried_in_either_method": [0], "starts": {"HSE06": 2, "r²SCAN": 8}, "largest_force_ev_per_angstrom": 0.026, "relaxed_positions_of_atoms_that_moved_over_0.15_angstrom": {"O8": [3.39, 8.01, 7.32], "O58": [4.86, 6.26, 9.14], "Zn96": [4.75, 6.89, 6.6]}}, {"charge": "−1", "unpaired_electrons": 1, "carriers": "on or beside the defect", "correction_included_in_hse06_ev": 0.2, "bonds_of_the_added_Ti": "O at 1.84, O at 2.03, O at 2.14, O at 2.15, O at 2.15, O at 2.28 Å", "atoms_with_most_spin": [{"atom": "Ti105", "spin": 0.9}], "other_minima": [{"uncorrected_energy_over_this_in_hse06_ev": -0.28, "unpaired_electrons": 1, "carriers": "some spread over the cell"}], "unpaired_electrons_tried_in_either_method": [1], "starts": {"HSE06": 2, "r²SCAN": 7}, "largest_force_ev_per_angstrom": 0.014, "relaxed_positions_of_atoms_that_moved_over_0.15_angstrom": {"O58": [4.79, 6.31, 9.05]}}, {"charge": "−2", "unpaired_electrons": 0, "carriers": "some spread over the cell", "bonds_of_the_added_Ti": "O at 1.74, O at 1.92, O at 2.06, O at 2.06, O at 2.13, O at 2.13 Å", "other_minima": [{"uncorrected_energy_over_this_in_hse06_ev": 0.3, "unpaired_electrons": 2}], "unpaired_electrons_tried_in_either_method": [0, 2], "starts": {"HSE06": 4, "r²SCAN": 10}, "largest_force_ev_per_angstrom": 0.041, "relaxed_positions_of_atoms_that_moved_over_0.15_angstrom": {"O8": [3.37, 8.0, 7.31], "O58": [4.86, 6.25, 9.14], "Zn95": [9.09, 5.82, -0.46], "Zn96": [4.75, 6.9, 6.59]}}]}